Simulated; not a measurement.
{"series": "O K edges: added H atoms in amorphous In–Ga oxide (In:Ga = 1:5)", "what_changes": "the site", "about": "These values are gathered from the members' own records, and the series may have further members that aren't given here. A pair of members is compared in the methods that have both. The methods disagree on it if two put it in opposite orders, each by more than any stated margin, and it's otherwise too close to tell if one is within that margin. Signs are counted likewise. A percentage is null where the mean size is within the margin. Agreement between methods doesn't show that they're right.", "quantities": [{"quantity": "the edge of a hydroxyl's O at charge +1, in eV", "methods_and_checks": ["Plane-wave PAW DFT in VASP 6.6.1, with the potentials In_d, Ga_d_GW, Zn, O and H, at 450 eV, in a periodic amorphous cell of about 72 metal atoms, made self-consistent at the one k-point (¼, ¼, ¼). Each run begins with a rough one in PBEsol, which in a charged cell gives a BRMIX warning, as it starts from neutral atoms. Every run is a single point at a structure that r²SCAN relaxed in our DFT code, in a cell that a learned potential had quenched. A defect's structure is a minimum from a search about one site. It needn't be the lowest there, nor its charge the stable one. The cell has one defect for about 100 O, and a uniform background cancels any charge. Its O are matched to the perfect film's by the least movement, which also names any vacant site, and a distance from the defect is from the nearest of that site and its H. The O K edge is the absorption of X-rays by one O's 1s electron, in the dipole approximation, as the mean of three polarisations. The cell is made self-consistent, without spin, with a whole 1s electron or half of one taken from that O and from the cell, in the meta-GGA r²SCAN or LAK. With that density held, the empty levels are found at four special k-points. A line's energy is its level, plus the cost in total energy of the whole hole in the same functional, plus one constant for each method, which puts crystalline ZnO's highest peak at 537.6 eV, the median of seven published spectra, which span 1.1 eV. Lines are Gaussians, 1 eV wide at half height, and there are no vibrations or excitations of a second electron. Everything is for 528 to 548 eV. The edge is where the cross-section first reaches 0.25 Mb, the mean energy is weighted by it, and a peak is a maximum that stands out by 3% of the highest. An initial-state shift is the depth of r²SCAN's 1s level with no hole, less the mean in the perfect cell. For that, the levels of the half of the atoms that lie furthest from the defect are aligned with the perfect cell's. The O is the hydroxyl's, or at a vacancy the one within 4 Å whose level the vacancy changes most, up or down. It's compared with the O at the same site of the perfect film. A film's spectrum would be the mean over all its O. The initial-state shifts aren't corrected for the charged defect's periodic images or background. In, Ga and Zn count as bonded to O within 2.65, 2.35 and 2.5 Å, and to H within 2.45, 2.2 and 2.25, and H to O within 1.3. At three sites in r²SCAN with a whole hole, a 3×3×3 mesh in place of the four k-points changed the cross-section by 1% on average, and moved the edge and peaks by at most 0.1 eV, though a faint peak can come or go. No larger cell was tried, and no second code has repeated a spectrum. Six measured peaks of crystalline β-Ga₂O₃, In₂O₃ and Mg(OH)₂ were compared with our nearest ones. On the scale that we had fixed beforehand, from the highest peaks of ZnO and MgO, r²SCAN's with a whole hole were 1.0 eV off on average, or 30% of the peaks' spacing, which misses our bar of 15%. That matched different peaks of MgO, so after seeing the spectra we set the scale here on ZnO alone. On it the miss is 0.5 eV (15%) with a whole hole in either functional, which is no fresh test. Half a hole does as well on the oxides, but gives no separate first peak in the hydroxide. The heights weren't checked, and we found no measured spectrum of a film like these or of a defect."], "members": [{"member": "cell 1, site 114, O 121 (Ga2)", "r²SCAN, whole hole": 533.95, "r²SCAN, half a hole": 534.64, "LAK, whole hole": 533.74}, {"member": "cell 1, site 116, O 160 (InGa)", "r²SCAN, whole hole": 534.05, "r²SCAN, half a hole": 534.15, "LAK, whole hole": 534.1}, {"member": "cell 1, site 151, O 166 (InGa)", "r²SCAN, whole hole": 533.89, "r²SCAN, half a hole": 533.9, "LAK, whole hole": 533.94}, {"member": "cell 1, site 81, O 154 (In2Ga)", "r²SCAN, whole hole": 533.8, "r²SCAN, half a hole": 533.87, "LAK, whole hole": 533.87}, {"member": "cell 2, site 125, O 112 (InGa)", "r²SCAN, whole hole": 534.27, "r²SCAN, half a hole": 534.37, "LAK, whole hole": 534.23}, {"member": "cell 2, site 177, O 136 (Ga2)", "note": "Its form leaves a lasting rearrangement of the film.", "r²SCAN, whole hole": 534.17, "r²SCAN, half a hole": 534.49, "LAK, whole hole": 534.23}, {"member": "cell 2, site 84, O 158 (Ga2)", "r²SCAN, whole hole": 534.18, "r²SCAN, half a hole": 534.32, "LAK, whole hole": 534.23}, {"member": "cell 2, site 98, O 77 (Ga2)", "note": "Its form lies over another that a wider search found at its site.", "r²SCAN, whole hole": 533.82, "r²SCAN, half a hole": 534.09, "LAK, whole hole": 533.91}, {"member": "cell 2, site 98, from a later search, O 179 (Ga2)", "note": "Its form leaves a lasting rearrangement of the film.", "r²SCAN, whole hole": 533.4, "r²SCAN, half a hole": 533.64, "LAK, whole hole": 533.41}, {"member": "cell 3, site 151, O 158 (InGa)", "r²SCAN, whole hole": 534.02, "r²SCAN, half a hole": 534.2, "LAK, whole hole": 534.08}, {"member": "cell 3, site 161, O 83 (InGa)", "r²SCAN, whole hole": 533.31, "r²SCAN, half a hole": 533.46, "LAK, whole hole": 533.41}, {"member": "cell 3, site 167, O 170 (Ga2)", "note": "Its form leaves a lasting rearrangement of the film.", "r²SCAN, whole hole": 534.15, "r²SCAN, half a hole": 534.58, "LAK, whole hole": 534.18}, {"member": "cell 3, site 95, O 100 (Ga2)", "note": "Its form leaves a lasting rearrangement of the film.", "r²SCAN, whole hole": 534.88, "r²SCAN, half a hole": 535.27, "LAK, whole hole": 534.87}, {"member": "cell 4, site 106, O 133 (Ga2)", "r²SCAN, whole hole": 534.21, "r²SCAN, half a hole": 534.65, "LAK, whole hole": 534.14}, {"member": "cell 4, site 110, O 110 (Ga2)", "note": "Its form leaves a lasting rearrangement of the film.", "r²SCAN, whole hole": 534.22, "r²SCAN, half a hole": 534.44, "LAK, whole hole": 534.31}, {"member": "cell 4, site 140, O 139 (InGa)", "note": "Its form leaves a lasting rearrangement of the film.", "r²SCAN, whole hole": 533.43, "r²SCAN, half a hole": 533.32, "LAK, whole hole": 533.45}, {"member": "cell 4, site 73, O 149 (InGa2)", "r²SCAN, whole hole": 533.82, "r²SCAN, half a hole": 533.83, "LAK, whole hole": 533.8}, {"member": "cell 5, site 119, O 131 (In2Ga)", "r²SCAN, whole hole": 533.88, "r²SCAN, half a hole": 533.84, "LAK, whole hole": 533.97}, {"member": "cell 5, site 128, O 152 (Ga2)", "note": "Its form leaves a lasting rearrangement of the film.", "r²SCAN, whole hole": 533.9, "r²SCAN, half a hole": 534.22, "LAK, whole hole": 533.91}, {"member": "cell 5, site 147, O 144 (Ga2)", "r²SCAN, whole hole": 534.01, "r²SCAN, half a hole": 534.29, "LAK, whole hole": 534.08}, {"member": "cell 5, site 150, O 102 (Ga2)", "r²SCAN, whole hole": 534.22, "r²SCAN, half a hole": 534.4, "LAK, whole hole": 534.28}, {"member": "cell 6, site 110, O 110 (InGa2)", "r²SCAN, whole hole": 534.13, "r²SCAN, half a hole": 534.33, "LAK, whole hole": 534.21}, {"member": "cell 6, site 127, O 144 (InGa)", "r²SCAN, whole hole": 533.21, "r²SCAN, half a hole": 533.27, "LAK, whole hole": 533.32}, {"member": "cell 6, site 141, O 122 (Ga2)", "r²SCAN, whole hole": 534.05, "r²SCAN, half a hole": 534.49, "LAK, whole hole": 534.11}, {"member": "cell 7, site 123, O 103 (In2Ga)", "r²SCAN, whole hole": 533.36, "r²SCAN, half a hole": 533.59, "LAK, whole hole": 533.36}, {"member": "cell 7, site 80, O 72 (InGa)", "note": "Its form lies over another that a wider search found at its site.", "r²SCAN, whole hole": 533.49, "r²SCAN, half a hole": 533.7, "LAK, whole hole": 533.55}, {"member": "cell 7, site 85, O 167 (In2Ga)", "r²SCAN, whole hole": 534.04, "r²SCAN, half a hole": 534.22, "LAK, whole hole": 534.05}, {"member": "cell 7, site 94, O 164 (In2Ga)", "r²SCAN, whole hole": 533.4, "r²SCAN, half a hole": 533.45, "LAK, whole hole": 533.52}, {"member": "cell 8, site 111, O 111 (Ga2)", "r²SCAN, whole hole": 534.26, "r²SCAN, half a hole": 534.47, "LAK, whole hole": 534.15}, {"member": "cell 8, site 131, O 98 (InGa2)", "note": "Its form leaves a lasting rearrangement of the film.", "r²SCAN, whole hole": 533.72, "r²SCAN, half a hole": 533.67, "LAK, whole hole": 533.78}, {"member": "cell 8, site 93, O 144 (InGa)", "r²SCAN, whole hole": 533.56, "r²SCAN, half a hole": 533.66, "LAK, whole hole": 533.64}, {"member": "cell 8, site 99, O 121 (InGa2)", "r²SCAN, whole hole": 533.82, "r²SCAN, half a hole": 533.85, "LAK, whole hole": 533.83}], "agreement": {"margin": 0.1, "all methods": {"on_each_member's_sign": {"agree": 32, "disagree": 0}, "on_each_pair's_order": {"agree": 345, "disagree": 27, "too_close_to_tell": 124}}, "r²SCAN, half a hole against r²SCAN, whole hole": {"on_each_member's_sign": {"agree": 32, "disagree": 0}, "on_each_pair's_order": {"agree": 366, "disagree": 12, "too_close_to_tell": 118}, "mean_difference": 0.189, "mean_absolute_difference_as_percent_of_the_mean_size": 0.0, "mean_absolute_difference_in_changes_between_members_as_percent_of_their_mean_size": 46.9}, "LAK, whole hole against r²SCAN, whole hole": {"on_each_member's_sign": {"agree": 32, "disagree": 0}, "on_each_pair's_order": {"agree": 376, "disagree": 2, "too_close_to_tell": 118}, "mean_difference": 0.0325, "mean_absolute_difference_as_percent_of_the_mean_size": 0.0, "mean_absolute_difference_in_changes_between_members_as_percent_of_their_mean_size": 17.2}}}, {"quantity": "the mean energy of a hydroxyl's O at charge +1, in eV", "methods_and_checks": ["Plane-wave PAW DFT in VASP 6.6.1, with the potentials In_d, Ga_d_GW, Zn, O and H, at 450 eV, in a periodic amorphous cell of about 72 metal atoms, made self-consistent at the one k-point (¼, ¼, ¼). Each run begins with a rough one in PBEsol, which in a charged cell gives a BRMIX warning, as it starts from neutral atoms. Every run is a single point at a structure that r²SCAN relaxed in our DFT code, in a cell that a learned potential had quenched. A defect's structure is a minimum from a search about one site. It needn't be the lowest there, nor its charge the stable one. The cell has one defect for about 100 O, and a uniform background cancels any charge. Its O are matched to the perfect film's by the least movement, which also names any vacant site, and a distance from the defect is from the nearest of that site and its H. The O K edge is the absorption of X-rays by one O's 1s electron, in the dipole approximation, as the mean of three polarisations. The cell is made self-consistent, without spin, with a whole 1s electron or half of one taken from that O and from the cell, in the meta-GGA r²SCAN or LAK. With that density held, the empty levels are found at four special k-points. A line's energy is its level, plus the cost in total energy of the whole hole in the same functional, plus one constant for each method, which puts crystalline ZnO's highest peak at 537.6 eV, the median of seven published spectra, which span 1.1 eV. Lines are Gaussians, 1 eV wide at half height, and there are no vibrations or excitations of a second electron. Everything is for 528 to 548 eV. The edge is where the cross-section first reaches 0.25 Mb, the mean energy is weighted by it, and a peak is a maximum that stands out by 3% of the highest. An initial-state shift is the depth of r²SCAN's 1s level with no hole, less the mean in the perfect cell. For that, the levels of the half of the atoms that lie furthest from the defect are aligned with the perfect cell's. The O is the hydroxyl's, or at a vacancy the one within 4 Å whose level the vacancy changes most, up or down. It's compared with the O at the same site of the perfect film. A film's spectrum would be the mean over all its O. The initial-state shifts aren't corrected for the charged defect's periodic images or background. In, Ga and Zn count as bonded to O within 2.65, 2.35 and 2.5 Å, and to H within 2.45, 2.2 and 2.25, and H to O within 1.3. At three sites in r²SCAN with a whole hole, a 3×3×3 mesh in place of the four k-points changed the cross-section by 1% on average, and moved the edge and peaks by at most 0.1 eV, though a faint peak can come or go. No larger cell was tried, and no second code has repeated a spectrum. Six measured peaks of crystalline β-Ga₂O₃, In₂O₃ and Mg(OH)₂ were compared with our nearest ones. On the scale that we had fixed beforehand, from the highest peaks of ZnO and MgO, r²SCAN's with a whole hole were 1.0 eV off on average, or 30% of the peaks' spacing, which misses our bar of 15%. That matched different peaks of MgO, so after seeing the spectra we set the scale here on ZnO alone. On it the miss is 0.5 eV (15%) with a whole hole in either functional, which is no fresh test. Half a hole does as well on the oxides, but gives no separate first peak in the hydroxide. The heights weren't checked, and we found no measured spectrum of a film like these or of a defect."], "members": [{"member": "cell 1, site 114, O 121 (Ga2)", "r²SCAN, whole hole": 539.82, "r²SCAN, half a hole": 540.67, "LAK, whole hole": 539.76}, {"member": "cell 1, site 116, O 160 (InGa)", "r²SCAN, whole hole": 539.32, "r²SCAN, half a hole": 540.13, "LAK, whole hole": 539.34}, {"member": "cell 1, site 151, O 166 (InGa)", "r²SCAN, whole hole": 539.73, "r²SCAN, half a hole": 540.48, "LAK, whole hole": 539.77}, {"member": "cell 1, site 81, O 154 (In2Ga)", "r²SCAN, whole hole": 539.52, "r²SCAN, half a hole": 540.27, "LAK, whole hole": 539.52}, {"member": "cell 2, site 125, O 112 (InGa)", "r²SCAN, whole hole": 539.52, "r²SCAN, half a hole": 540.28, "LAK, whole hole": 539.47}, {"member": "cell 2, site 177, O 136 (Ga2)", "note": "Its form leaves a lasting rearrangement of the film.", "r²SCAN, whole hole": 539.85, "r²SCAN, half a hole": 540.76, "LAK, whole hole": 539.85}, {"member": "cell 2, site 84, O 158 (Ga2)", "r²SCAN, whole hole": 539.55, "r²SCAN, half a hole": 540.35, "LAK, whole hole": 539.59}, {"member": "cell 2, site 98, O 77 (Ga2)", "note": "Its form lies over another that a wider search found at its site.", "r²SCAN, whole hole": 539.78, "r²SCAN, half a hole": 540.65, "LAK, whole hole": 539.79}, {"member": "cell 2, site 98, from a later search, O 179 (Ga2)", "note": "Its form leaves a lasting rearrangement of the film.", "r²SCAN, whole hole": 539.95, "r²SCAN, half a hole": 540.76, "LAK, whole hole": 539.96}, {"member": "cell 3, site 151, O 158 (InGa)", "r²SCAN, whole hole": 539.68, "r²SCAN, half a hole": 540.54, "LAK, whole hole": 539.69}, {"member": "cell 3, site 161, O 83 (InGa)", "r²SCAN, whole hole": 539.75, "r²SCAN, half a hole": 540.56, "LAK, whole hole": 539.78}, {"member": "cell 3, site 167, O 170 (Ga2)", "note": "Its form leaves a lasting rearrangement of the film.", "r²SCAN, whole hole": 539.6, "r²SCAN, half a hole": 540.44, "LAK, whole hole": 539.58}, {"member": "cell 3, site 95, O 100 (Ga2)", "note": "Its form leaves a lasting rearrangement of the film.", "r²SCAN, whole hole": 539.69, "r²SCAN, half a hole": 540.63, "LAK, whole hole": 539.65}, {"member": "cell 4, site 106, O 133 (Ga2)", "r²SCAN, whole hole": 539.56, "r²SCAN, half a hole": 540.47, "LAK, whole hole": 539.58}, {"member": "cell 4, site 110, O 110 (Ga2)", "note": "Its form leaves a lasting rearrangement of the film.", "r²SCAN, whole hole": 539.46, "r²SCAN, half a hole": 540.19, "LAK, whole hole": 539.47}, {"member": "cell 4, site 140, O 139 (InGa)", "note": "Its form leaves a lasting rearrangement of the film.", "r²SCAN, whole hole": 539.85, "r²SCAN, half a hole": 540.63, "LAK, whole hole": 539.83}, {"member": "cell 4, site 73, O 149 (InGa2)", "r²SCAN, whole hole": 539.88, "r²SCAN, half a hole": 540.58, "LAK, whole hole": 539.89}, {"member": "cell 5, site 119, O 131 (In2Ga)", "r²SCAN, whole hole": 539.54, "r²SCAN, half a hole": 540.33, "LAK, whole hole": 539.57}, {"member": "cell 5, site 128, O 152 (Ga2)", "note": "Its form leaves a lasting rearrangement of the film.", "r²SCAN, whole hole": 539.59, "r²SCAN, half a hole": 540.34, "LAK, whole hole": 539.58}, {"member": "cell 5, site 147, O 144 (Ga2)", "r²SCAN, whole hole": 539.92, "r²SCAN, half a hole": 540.58, "LAK, whole hole": 539.93}, {"member": "cell 5, site 150, O 102 (Ga2)", "r²SCAN, whole hole": 539.89, "r²SCAN, half a hole": 540.64, "LAK, whole hole": 539.88}, {"member": "cell 6, site 110, O 110 (InGa2)", "r²SCAN, whole hole": 539.63, "r²SCAN, half a hole": 540.44, "LAK, whole hole": 539.66}, {"member": "cell 6, site 127, O 144 (InGa)", "r²SCAN, whole hole": 539.8, "r²SCAN, half a hole": 540.43, "LAK, whole hole": 539.84}, {"member": "cell 6, site 141, O 122 (Ga2)", "r²SCAN, whole hole": 539.78, "r²SCAN, half a hole": 540.66, "LAK, whole hole": 539.77}, {"member": "cell 7, site 123, O 103 (In2Ga)", "r²SCAN, whole hole": 539.08, "r²SCAN, half a hole": 539.8, "LAK, whole hole": 539.08}, {"member": "cell 7, site 80, O 72 (InGa)", "note": "Its form lies over another that a wider search found at its site.", "r²SCAN, whole hole": 539.67, "r²SCAN, half a hole": 540.44, "LAK, whole hole": 539.69}, {"member": "cell 7, site 85, O 167 (In2Ga)", "r²SCAN, whole hole": 539.56, "r²SCAN, half a hole": 540.35, "LAK, whole hole": 539.57}, {"member": "cell 7, site 94, O 164 (In2Ga)", "r²SCAN, whole hole": 539.52, "r²SCAN, half a hole": 540.27, "LAK, whole hole": 539.57}, {"member": "cell 8, site 111, O 111 (Ga2)", "r²SCAN, whole hole": 539.79, "r²SCAN, half a hole": 540.67, "LAK, whole hole": 539.75}, {"member": "cell 8, site 131, O 98 (InGa2)", "note": "Its form leaves a lasting rearrangement of the film.", "r²SCAN, whole hole": 539.64, "r²SCAN, half a hole": 540.38, "LAK, whole hole": 539.65}, {"member": "cell 8, site 93, O 144 (InGa)", "r²SCAN, whole hole": 539.56, "r²SCAN, half a hole": 540.37, "LAK, whole hole": 539.56}, {"member": "cell 8, site 99, O 121 (InGa2)", "r²SCAN, whole hole": 539.53, "r²SCAN, half a hole": 540.3, "LAK, whole hole": 539.55}], "agreement": {"margin": 0.1, "all methods": {"on_each_member's_sign": {"agree": 32, "disagree": 0}, "on_each_pair's_order": {"agree": 264, "disagree": 3, "too_close_to_tell": 229}}, "r²SCAN, half a hole against r²SCAN, whole hole": {"on_each_member's_sign": {"agree": 32, "disagree": 0}, "on_each_pair's_order": {"agree": 286, "disagree": 2, "too_close_to_tell": 208}, "mean_difference": 0.793, "mean_absolute_difference_as_percent_of_the_mean_size": 0.1, "mean_absolute_difference_in_changes_between_members_as_percent_of_their_mean_size": 39.6}, "LAK, whole hole against r²SCAN, whole hole": {"on_each_member's_sign": {"agree": 32, "disagree": 0}, "on_each_pair's_order": {"agree": 305, "disagree": 0, "too_close_to_tell": 191}, "mean_difference": 0.005, "mean_absolute_difference_as_percent_of_the_mean_size": 0.0, "mean_absolute_difference_in_changes_between_members_as_percent_of_their_mean_size": 14.5}}}, {"quantity": "the change from the perfect film in the edge of a hydroxyl's O at charge +1, in eV", "methods_and_checks": ["Plane-wave PAW DFT in VASP 6.6.1, with the potentials In_d, Ga_d_GW, Zn, O and H, at 450 eV, in a periodic amorphous cell of about 72 metal atoms, made self-consistent at the one k-point (¼, ¼, ¼). Each run begins with a rough one in PBEsol, which in a charged cell gives a BRMIX warning, as it starts from neutral atoms. Every run is a single point at a structure that r²SCAN relaxed in our DFT code, in a cell that a learned potential had quenched. A defect's structure is a minimum from a search about one site. It needn't be the lowest there, nor its charge the stable one. The cell has one defect for about 100 O, and a uniform background cancels any charge. Its O are matched to the perfect film's by the least movement, which also names any vacant site, and a distance from the defect is from the nearest of that site and its H. The O K edge is the absorption of X-rays by one O's 1s electron, in the dipole approximation, as the mean of three polarisations. The cell is made self-consistent, without spin, with a whole 1s electron or half of one taken from that O and from the cell, in the meta-GGA r²SCAN or LAK. With that density held, the empty levels are found at four special k-points. A line's energy is its level, plus the cost in total energy of the whole hole in the same functional, plus one constant for each method, which puts crystalline ZnO's highest peak at 537.6 eV, the median of seven published spectra, which span 1.1 eV. Lines are Gaussians, 1 eV wide at half height, and there are no vibrations or excitations of a second electron. Everything is for 528 to 548 eV. The edge is where the cross-section first reaches 0.25 Mb, the mean energy is weighted by it, and a peak is a maximum that stands out by 3% of the highest. An initial-state shift is the depth of r²SCAN's 1s level with no hole, less the mean in the perfect cell. For that, the levels of the half of the atoms that lie furthest from the defect are aligned with the perfect cell's. The O is the hydroxyl's, or at a vacancy the one within 4 Å whose level the vacancy changes most, up or down. It's compared with the O at the same site of the perfect film. A film's spectrum would be the mean over all its O. The initial-state shifts aren't corrected for the charged defect's periodic images or background. In, Ga and Zn count as bonded to O within 2.65, 2.35 and 2.5 Å, and to H within 2.45, 2.2 and 2.25, and H to O within 1.3. At three sites in r²SCAN with a whole hole, a 3×3×3 mesh in place of the four k-points changed the cross-section by 1% on average, and moved the edge and peaks by at most 0.1 eV, though a faint peak can come or go. No larger cell was tried, and no second code has repeated a spectrum. Six measured peaks of crystalline β-Ga₂O₃, In₂O₃ and Mg(OH)₂ were compared with our nearest ones. On the scale that we had fixed beforehand, from the highest peaks of ZnO and MgO, r²SCAN's with a whole hole were 1.0 eV off on average, or 30% of the peaks' spacing, which misses our bar of 15%. That matched different peaks of MgO, so after seeing the spectra we set the scale here on ZnO alone. On it the miss is 0.5 eV (15%) with a whole hole in either functional, which is no fresh test. Half a hole does as well on the oxides, but gives no separate first peak in the hydroxide. The heights weren't checked, and we found no measured spectrum of a film like these or of a defect."], "members": [{"member": "cell 1, site 114, O 121 (Ga2)", "r²SCAN, whole hole": 1.29, "r²SCAN, half a hole": 1.79, "LAK, whole hole": 1.16}, {"member": "cell 1, site 116, O 160 (InGa)", "r²SCAN, whole hole": 2.25, "r²SCAN, half a hole": 2.36, "LAK, whole hole": 2.32}, {"member": "cell 1, site 151, O 166 (InGa)", "r²SCAN, whole hole": 1.76, "r²SCAN, half a hole": 1.77, "LAK, whole hole": 1.88}, {"member": "cell 1, site 81, O 154 (In2Ga)", "r²SCAN, whole hole": 1.79, "r²SCAN, half a hole": 1.87, "LAK, whole hole": 1.89}, {"member": "cell 2, site 125, O 112 (InGa)", "r²SCAN, whole hole": 1.63, "r²SCAN, half a hole": 1.73, "LAK, whole hole": 1.64}, {"member": "cell 2, site 177, O 136 (Ga2)", "note": "Its form leaves a lasting rearrangement of the film.", "r²SCAN, whole hole": 1.24, "r²SCAN, half a hole": 1.29, "LAK, whole hole": 1.38}, {"member": "cell 2, site 84, O 158 (Ga2)", "r²SCAN, whole hole": 1.99, "r²SCAN, half a hole": 2.02, "LAK, whole hole": 2.07}, {"member": "cell 2, site 98, O 77 (Ga2)", "note": "Its form lies over another that a wider search found at its site.", "r²SCAN, whole hole": 1.91, "r²SCAN, half a hole": 2.07, "LAK, whole hole": 2.06}, {"member": "cell 2, site 98, from a later search, O 179 (Ga2)", "note": "Its form leaves a lasting rearrangement of the film.", "r²SCAN, whole hole": 0.69, "r²SCAN, half a hole": 0.85, "LAK, whole hole": 0.74}, {"member": "cell 3, site 151, O 158 (InGa)", "r²SCAN, whole hole": 1.7, "r²SCAN, half a hole": 1.81, "LAK, whole hole": 1.84}, {"member": "cell 3, site 161, O 83 (InGa)", "r²SCAN, whole hole": 1.31, "r²SCAN, half a hole": 1.4, "LAK, whole hole": 1.45}, {"member": "cell 3, site 167, O 170 (Ga2)", "note": "Its form leaves a lasting rearrangement of the film.", "r²SCAN, whole hole": 1.79, "r²SCAN, half a hole": 2.13, "LAK, whole hole": 1.88}, {"member": "cell 3, site 95, O 100 (Ga2)", "note": "Its form leaves a lasting rearrangement of the film.", "r²SCAN, whole hole": 2.74, "r²SCAN, half a hole": 3.29, "LAK, whole hole": 2.76}, {"member": "cell 4, site 106, O 133 (Ga2)", "r²SCAN, whole hole": 1.89, "r²SCAN, half a hole": 2.13, "LAK, whole hole": 1.88}, {"member": "cell 4, site 110, O 110 (Ga2)", "note": "Its form leaves a lasting rearrangement of the film.", "r²SCAN, whole hole": 2.16, "r²SCAN, half a hole": 2.06, "LAK, whole hole": 2.3}, {"member": "cell 4, site 140, O 139 (InGa)", "note": "Its form leaves a lasting rearrangement of the film.", "r²SCAN, whole hole": 1.07, "r²SCAN, half a hole": 0.94, "LAK, whole hole": 1.2}, {"member": "cell 4, site 73, O 149 (InGa2)", "r²SCAN, whole hole": 1.99, "r²SCAN, half a hole": 2.04, "LAK, whole hole": 2.07}, {"member": "cell 5, site 119, O 131 (In2Ga)", "r²SCAN, whole hole": 2.1, "r²SCAN, half a hole": 2.15, "LAK, whole hole": 2.2}, {"member": "cell 5, site 128, O 152 (Ga2)", "note": "Its form leaves a lasting rearrangement of the film.", "r²SCAN, whole hole": 1.92, "r²SCAN, half a hole": 2.41, "LAK, whole hole": 1.96}, {"member": "cell 5, site 147, O 144 (Ga2)", "r²SCAN, whole hole": 1.98, "r²SCAN, half a hole": 2.11, "LAK, whole hole": 2.08}, {"member": "cell 5, site 150, O 102 (Ga2)", "r²SCAN, whole hole": 1.62, "r²SCAN, half a hole": 1.65, "LAK, whole hole": 1.72}, {"member": "cell 6, site 110, O 110 (InGa2)", "r²SCAN, whole hole": 1.73, "r²SCAN, half a hole": 1.76, "LAK, whole hole": 1.83}, {"member": "cell 6, site 127, O 144 (InGa)", "r²SCAN, whole hole": 0.51, "r²SCAN, half a hole": 0.58, "LAK, whole hole": 0.61}, {"member": "cell 6, site 141, O 122 (Ga2)", "r²SCAN, whole hole": 2.52, "r²SCAN, half a hole": 2.64, "LAK, whole hole": 2.6}, {"member": "cell 7, site 123, O 103 (In2Ga)", "r²SCAN, whole hole": 1.92, "r²SCAN, half a hole": 2.21, "LAK, whole hole": 1.94}, {"member": "cell 7, site 80, O 72 (InGa)", "note": "Its form lies over another that a wider search found at its site.", "r²SCAN, whole hole": 1.14, "r²SCAN, half a hole": 1.15, "LAK, whole hole": 1.22}, {"member": "cell 7, site 85, O 167 (In2Ga)", "r²SCAN, whole hole": 2.11, "r²SCAN, half a hole": 2.38, "LAK, whole hole": 2.14}, {"member": "cell 7, site 94, O 164 (In2Ga)", "r²SCAN, whole hole": 2.2, "r²SCAN, half a hole": 2.26, "LAK, whole hole": 2.34}, {"member": "cell 8, site 111, O 111 (Ga2)", "r²SCAN, whole hole": 1.44, "r²SCAN, half a hole": 1.64, "LAK, whole hole": 1.38}, {"member": "cell 8, site 131, O 98 (InGa2)", "note": "Its form leaves a lasting rearrangement of the film.", "r²SCAN, whole hole": 1.61, "r²SCAN, half a hole": 1.61, "LAK, whole hole": 1.74}, {"member": "cell 8, site 93, O 144 (InGa)", "r²SCAN, whole hole": 1.2, "r²SCAN, half a hole": 1.26, "LAK, whole hole": 1.3}, {"member": "cell 8, site 99, O 121 (InGa2)", "r²SCAN, whole hole": 1.79, "r²SCAN, half a hole": 1.86, "LAK, whole hole": 1.85}], "agreement": {"margin": 0.1, "all methods": {"on_each_member's_sign": {"agree": 32, "disagree": 0}, "on_each_pair's_order": {"agree": 375, "disagree": 20, "too_close_to_tell": 101}}, "r²SCAN, half a hole against r²SCAN, whole hole": {"on_each_member's_sign": {"agree": 32, "disagree": 0}, "on_each_pair's_order": {"agree": 396, "disagree": 8, "too_close_to_tell": 92}, "mean_difference": 0.132, "mean_absolute_difference_as_percent_of_the_mean_size": 8.5, "mean_absolute_difference_in_changes_between_members_as_percent_of_their_mean_size": 31.0}, "LAK, whole hole against r²SCAN, whole hole": {"on_each_member's_sign": {"agree": 32, "disagree": 0}, "on_each_pair's_order": {"agree": 412, "disagree": 0, "too_close_to_tell": 84}, "mean_difference": 0.0762, "mean_absolute_difference_as_percent_of_the_mean_size": 5.2, "mean_absolute_difference_in_changes_between_members_as_percent_of_their_mean_size": 12.2}}}, {"quantity": "the change from the perfect film in the mean energy of a hydroxyl's O at charge +1, in eV", "methods_and_checks": ["Plane-wave PAW DFT in VASP 6.6.1, with the potentials In_d, Ga_d_GW, Zn, O and H, at 450 eV, in a periodic amorphous cell of about 72 metal atoms, made self-consistent at the one k-point (¼, ¼, ¼). Each run begins with a rough one in PBEsol, which in a charged cell gives a BRMIX warning, as it starts from neutral atoms. Every run is a single point at a structure that r²SCAN relaxed in our DFT code, in a cell that a learned potential had quenched. A defect's structure is a minimum from a search about one site. It needn't be the lowest there, nor its charge the stable one. The cell has one defect for about 100 O, and a uniform background cancels any charge. Its O are matched to the perfect film's by the least movement, which also names any vacant site, and a distance from the defect is from the nearest of that site and its H. The O K edge is the absorption of X-rays by one O's 1s electron, in the dipole approximation, as the mean of three polarisations. The cell is made self-consistent, without spin, with a whole 1s electron or half of one taken from that O and from the cell, in the meta-GGA r²SCAN or LAK. With that density held, the empty levels are found at four special k-points. A line's energy is its level, plus the cost in total energy of the whole hole in the same functional, plus one constant for each method, which puts crystalline ZnO's highest peak at 537.6 eV, the median of seven published spectra, which span 1.1 eV. Lines are Gaussians, 1 eV wide at half height, and there are no vibrations or excitations of a second electron. Everything is for 528 to 548 eV. The edge is where the cross-section first reaches 0.25 Mb, the mean energy is weighted by it, and a peak is a maximum that stands out by 3% of the highest. An initial-state shift is the depth of r²SCAN's 1s level with no hole, less the mean in the perfect cell. For that, the levels of the half of the atoms that lie furthest from the defect are aligned with the perfect cell's. The O is the hydroxyl's, or at a vacancy the one within 4 Å whose level the vacancy changes most, up or down. It's compared with the O at the same site of the perfect film. A film's spectrum would be the mean over all its O. The initial-state shifts aren't corrected for the charged defect's periodic images or background. In, Ga and Zn count as bonded to O within 2.65, 2.35 and 2.5 Å, and to H within 2.45, 2.2 and 2.25, and H to O within 1.3. At three sites in r²SCAN with a whole hole, a 3×3×3 mesh in place of the four k-points changed the cross-section by 1% on average, and moved the edge and peaks by at most 0.1 eV, though a faint peak can come or go. No larger cell was tried, and no second code has repeated a spectrum. Six measured peaks of crystalline β-Ga₂O₃, In₂O₃ and Mg(OH)₂ were compared with our nearest ones. On the scale that we had fixed beforehand, from the highest peaks of ZnO and MgO, r²SCAN's with a whole hole were 1.0 eV off on average, or 30% of the peaks' spacing, which misses our bar of 15%. That matched different peaks of MgO, so after seeing the spectra we set the scale here on ZnO alone. On it the miss is 0.5 eV (15%) with a whole hole in either functional, which is no fresh test. Half a hole does as well on the oxides, but gives no separate first peak in the hydroxide. The heights weren't checked, and we found no measured spectrum of a film like these or of a defect."], "members": [{"member": "cell 1, site 114, O 121 (Ga2)", "r²SCAN, whole hole": 0.7, "r²SCAN, half a hole": 1.16, "LAK, whole hole": 0.71}, {"member": "cell 1, site 116, O 160 (InGa)", "r²SCAN, whole hole": 0.87, "r²SCAN, half a hole": 1.31, "LAK, whole hole": 0.9}, {"member": "cell 1, site 151, O 166 (InGa)", "r²SCAN, whole hole": 0.87, "r²SCAN, half a hole": 1.22, "LAK, whole hole": 0.95}, {"member": "cell 1, site 81, O 154 (In2Ga)", "r²SCAN, whole hole": 0.76, "r²SCAN, half a hole": 1.19, "LAK, whole hole": 0.78}, {"member": "cell 2, site 125, O 112 (InGa)", "r²SCAN, whole hole": 0.7, "r²SCAN, half a hole": 1.05, "LAK, whole hole": 0.71}, {"member": "cell 2, site 177, O 136 (Ga2)", "note": "Its form leaves a lasting rearrangement of the film.", "r²SCAN, whole hole": 0.73, "r²SCAN, half a hole": 1.18, "LAK, whole hole": 0.76}, {"member": "cell 2, site 84, O 158 (Ga2)", "r²SCAN, whole hole": 1.16, "r²SCAN, half a hole": 1.6, "LAK, whole hole": 1.23}, {"member": "cell 2, site 98, O 77 (Ga2)", "note": "Its form lies over another that a wider search found at its site.", "r²SCAN, whole hole": 0.75, "r²SCAN, half a hole": 1.16, "LAK, whole hole": 0.76}, {"member": "cell 2, site 98, from a later search, O 179 (Ga2)", "note": "Its form leaves a lasting rearrangement of the film.", "r²SCAN, whole hole": 1.33, "r²SCAN, half a hole": 1.71, "LAK, whole hole": 1.38}, {"member": "cell 3, site 151, O 158 (InGa)", "r²SCAN, whole hole": 0.86, "r²SCAN, half a hole": 1.35, "LAK, whole hole": 0.9}, {"member": "cell 3, site 161, O 83 (InGa)", "r²SCAN, whole hole": 1.26, "r²SCAN, half a hole": 1.65, "LAK, whole hole": 1.31}, {"member": "cell 3, site 167, O 170 (Ga2)", "note": "Its form leaves a lasting rearrangement of the film.", "r²SCAN, whole hole": 0.88, "r²SCAN, half a hole": 1.28, "LAK, whole hole": 0.89}, {"member": "cell 3, site 95, O 100 (Ga2)", "note": "Its form leaves a lasting rearrangement of the film.", "r²SCAN, whole hole": 1.09, "r²SCAN, half a hole": 1.66, "LAK, whole hole": 1.1}, {"member": "cell 4, site 106, O 133 (Ga2)", "r²SCAN, whole hole": 0.78, "r²SCAN, half a hole": 1.18, "LAK, whole hole": 0.8}, {"member": "cell 4, site 110, O 110 (Ga2)", "note": "Its form leaves a lasting rearrangement of the film.", "r²SCAN, whole hole": 1.23, "r²SCAN, half a hole": 1.59, "LAK, whole hole": 1.24}, {"member": "cell 4, site 140, O 139 (InGa)", "note": "Its form leaves a lasting rearrangement of the film.", "r²SCAN, whole hole": 0.91, "r²SCAN, half a hole": 1.36, "LAK, whole hole": 0.93}, {"member": "cell 4, site 73, O 149 (InGa2)", "r²SCAN, whole hole": 1.25, "r²SCAN, half a hole": 1.59, "LAK, whole hole": 1.26}, {"member": "cell 5, site 119, O 131 (In2Ga)", "r²SCAN, whole hole": 1.06, "r²SCAN, half a hole": 1.46, "LAK, whole hole": 1.1}, {"member": "cell 5, site 128, O 152 (Ga2)", "note": "Its form leaves a lasting rearrangement of the film.", "r²SCAN, whole hole": 1.04, "r²SCAN, half a hole": 1.49, "LAK, whole hole": 1.04}, {"member": "cell 5, site 147, O 144 (Ga2)", "r²SCAN, whole hole": 1.17, "r²SCAN, half a hole": 1.51, "LAK, whole hole": 1.17}, {"member": "cell 5, site 150, O 102 (Ga2)", "r²SCAN, whole hole": 0.75, "r²SCAN, half a hole": 1.11, "LAK, whole hole": 0.77}, {"member": "cell 6, site 110, O 110 (InGa2)", "r²SCAN, whole hole": 0.8, "r²SCAN, half a hole": 1.16, "LAK, whole hole": 0.84}, {"member": "cell 6, site 127, O 144 (InGa)", "r²SCAN, whole hole": 1.13, "r²SCAN, half a hole": 1.35, "LAK, whole hole": 1.18}, {"member": "cell 6, site 141, O 122 (Ga2)", "r²SCAN, whole hole": 1.45, "r²SCAN, half a hole": 1.83, "LAK, whole hole": 1.53}, {"member": "cell 7, site 123, O 103 (In2Ga)", "r²SCAN, whole hole": 0.69, "r²SCAN, half a hole": 1.15, "LAK, whole hole": 0.69}, {"member": "cell 7, site 80, O 72 (InGa)", "note": "Its form lies over another that a wider search found at its site.", "r²SCAN, whole hole": 0.96, "r²SCAN, half a hole": 1.32, "LAK, whole hole": 1.02}, {"member": "cell 7, site 85, O 167 (In2Ga)", "r²SCAN, whole hole": 0.97, "r²SCAN, half a hole": 1.47, "LAK, whole hole": 0.97}, {"member": "cell 7, site 94, O 164 (In2Ga)", "r²SCAN, whole hole": 0.85, "r²SCAN, half a hole": 1.29, "LAK, whole hole": 0.92}, {"member": "cell 8, site 111, O 111 (Ga2)", "r²SCAN, whole hole": 0.65, "r²SCAN, half a hole": 0.94, "LAK, whole hole": 0.62}, {"member": "cell 8, site 131, O 98 (InGa2)", "note": "Its form leaves a lasting rearrangement of the film.", "r²SCAN, whole hole": 0.53, "r²SCAN, half a hole": 0.88, "LAK, whole hole": 0.57}, {"member": "cell 8, site 93, O 144 (InGa)", "r²SCAN, whole hole": 0.77, "r²SCAN, half a hole": 1.08, "LAK, whole hole": 0.81}, {"member": "cell 8, site 99, O 121 (InGa2)", "r²SCAN, whole hole": 0.72, "r²SCAN, half a hole": 1.09, "LAK, whole hole": 0.73}], "agreement": {"margin": 0.1, "all methods": {"on_each_member's_sign": {"agree": 32, "disagree": 0}, "on_each_pair's_order": {"agree": 329, "disagree": 2, "too_close_to_tell": 165}}, "r²SCAN, half a hole against r²SCAN, whole hole": {"on_each_member's_sign": {"agree": 32, "disagree": 0}, "on_each_pair's_order": {"agree": 336, "disagree": 1, "too_close_to_tell": 159}, "mean_difference": 0.397, "mean_absolute_difference_as_percent_of_the_mean_size": 42.8, "mean_absolute_difference_in_changes_between_members_as_percent_of_their_mean_size": 29.1}, "LAK, whole hole against r²SCAN, whole hole": {"on_each_member's_sign": {"agree": 32, "disagree": 0}, "on_each_pair's_order": {"agree": 353, "disagree": 0, "too_close_to_tell": 143}, "mean_difference": 0.0281, "mean_absolute_difference_as_percent_of_the_mean_size": 3.2, "mean_absolute_difference_in_changes_between_members_as_percent_of_their_mean_size": 11.5}}}]}